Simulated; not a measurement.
{"formula": "YbCu4Ag", "space_group": "F-43m", "property": "optical response and colour of a metal", "method": {"name": "r²SCAN", "program": "dft", "known_error": "In our tests on 21 metals, its reflectance near 633 nm missed the measured one by 4 percentage points in the median, but by 19 to 28 in copper, TiN and AuAl₂, and in an earlier test by 38 in VN."}, "notes": ["The spectrum is that of independent particles, without local fields or spin–orbit coupling. The free electrons' damping isn't calculated, but taken as 0.1 eV. The transitions between bands are smeared by 0.1 eV, and their lifetimes, which would smooth peaks and dips, are left out.", "A reflectance is a flat surface's at normal incidence, and the colour is that of its mirror reflection in daylight. They and ε are means over polarisations. The film is free-standing and has that mean ε, and the sunlight is AM1.5G. The sphere is far smaller than the wavelength, and a value for a range is a mean over photon energy. The dip is the lowest clear local minimum from 390 to 750 nm, and its place is only rough.", "r²SCAN puts the filled d bands of Cu too high, so any transitions from them begin too low, in a true metal by some tenths of an eV. Correlation, which makes the electrons of a narrow f band heavier, is left out, so the real plasma energies are probably lower. r²SCAN misplaces the f levels of Yb, so the transitions from or to them are unreliable.", "The lowest plasmon is taken as the first energy at which ε₁ rises through zero with an ε₂ under 2, or under 5 if that zero is sharp. The strongest peak of energy loss can lie far higher. Over 8 eV ε₁ often grazes zero, so the plasmon can be many eV wide, and another zero could have counted. Its energy hasn't been tested against measurement.", "The remaining notes are on the crystal's structure and ground state.", "r²SCAN binds trivalent Yb too weakly, by about 0.6 eV for each Yb atom beyond its usual error, and divalent YbCl₂ by 0.4, in our tests against measurement. It also puts Yb's filled 4f levels too high, which narrows the gap of a compound of divalent Yb or closes it."], "caution": "The crystal's structure or ground state is in some doubt; see the notes after the results.", "structure": {"cell": {"a": 7.068}, "sites": [["Yb", "4a", 0, 0, 0], ["Cu", "16e", 0.6241, 0.6241, 0.6241], ["Ag", "4c", 0.25, 0.25, 0.25]], "relaxed_in": "r²SCAN", "starting_structure": "a calculated one from the Materials Project"}, "values": {"unscreened_plasma_energy_of_free_electrons_eV": 4.37, "lowest_plasmon_eV": 9.9, "interband_onset_eV": null, "reflectance_percent": {"450 nm": 56, "550 nm": 58, "633 nm": 59, "650 nm": 61}, "permittivity_at_633_nm": {"ε1": -6.3, "ε2": 12}, "dip_in_reflectance": {"wavelength_nm": 510, "reflectance_percent": 50}, "interband_ε2": {"0.5 eV": 121, "0.75 eV": 46, "1 eV": 29, "1.25 eV": 34, "1.5 eV": 19, "2 eV": 13, "3 eV": 8.7, "5 eV": 6.1}, "plasmonic_quality_−ε1/ε2_at_633_nm": 0.52, "colour_CIELAB": {"L*": 80, "a*": 4, "b*": 1, "C*": 4}, "sunlight_absorbed_by_an_opaque_piece_percent": 33, "daylight_through_a_10_nm_film_percent": 34, "absorption_of_a_small_sphere_in_water_um2_per_um3": {"400 to 700 nm": 23, "700 to 1350 nm": 4.4}, "mean_interband_ε2_from_800_to_2500_nm": 42}, "ground_state": {"method": "r²SCAN", "program": "dft", "energy_above_hull_meV_per_atom": 0, "magnetic_order": "none"}, "notes_on_the_results": {"notes": ["With the transitions between bands, the lowest plasmon lies at 9.90 eV, where the mean ε₁ rises through zero and ε₂, with the free electrons' part, is 1.5.", "The mean ε₂ of the transitions between bands is already over 1 at 0.3 eV, the lowest energy that is looked at, so no onset is given. A clear window, in which it stays under 1 just above the plasmon, is looked for only where the plasmon lies under 5 eV.", "The absorption of a small sphere of it in water has no strong, clear peak between 0.5 and 5 eV, but rises to 83 μm² per μm³ by 5 eV. The sphere's plasmon needs ε₁ near −3.5 and a small ε₂.", "The remaining notes are on the crystal's structure and ground state.", "Spin–orbit coupling takes the ground state's density of states at the Fermi level from 0.71 to 1.09 per eV per atom. So large a change may come from a sharp peak, and is then unreliable."]}, "run_times": {"this_property": ["r²SCAN single point with independent-particle optics (6 atoms, 9×9×9 k-mesh, 33 empty bands): 5.0 min on 4 vCPUs (AMD EPYC)."]}}